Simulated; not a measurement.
{"formula": "Y2PtSi2", "space_group": "C2/m", "property": "a calculation that gave no result", "of": {"calculation": "magnetocrystalline anisotropy", "settings": {"functional": "r2SCAN", "self-consistent": false}}, "method": {"name": "magnetocrystalline anisotropy, for the crystal as relaxed in r²SCAN", "program": "dft"}, "notes": ["The remaining notes are on the crystal's structure and ground state.", "r²SCAN can give a metal moments that are too large, or that the real one lacks, and can choose the wrong order."], "structure": {"cell": {"a": 10.365, "b": 4.277, "c": 10.233, "beta": 118.26}, "sites": [["Y", "4i", 0.0096, 0, 0.3259], ["Y", "4i", 0.1903, 0, 0.1064], ["Pt", "4i", 0.269, 0, 0.6562], ["Si", "4i", 0.3596, 0, 0.4434], ["Si", "4i", 0.4874, 0, 0.114]], "relaxed_in": "r²SCAN", "starting_structure": "a calculated one from the Open Quantum Materials Database"}, "ground_state": {"method": "r²SCAN", "program": "dft", "energy_above_hull_meV_per_atom": 15, "magnetic_order": "ferromagnetic", "kind_of_order_is_decided_in_this_method": false}, "notes_on_the_results": {"notes": ["The anisotropy is not settled, since the spins' response to spin–orbit coupling could not be solved."]}, "run_times": {"this_calculation": ["r²SCAN single point with force-theorem magnetic anisotropy, stopped by an error (10 atoms, 240 k-points, spin-polarised): 43 s on 16 vCPUs (AMD EPYC)."]}}